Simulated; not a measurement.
{"material": "amorphous Ta₀.₆Hf₀.₄O₂.₃ on Ge₇Sn", "family": "amorphous insulators on silicon, germanium and other cubic channels", "design": {"channel": "Ge7Sn", "host": "Ta", "guest": "Hf", "share": 0.4, "nitrogen": 0}, "what": "one periodic stack of amorphous Ta₀.₆Hf₀.₄O₂.₃ and Ge₇Sn(001), with two interfaces", "formula": "Hf16Sn12Ta24Ge76O108", "method": "A stack is periodic, with two abrupt interfaces on Ge₇Sn(001), and has no native oxide, interlayer, hydrogen or fixed charge. The insulator has just enough extra anions to take the electrons of the faces' cut bonds. The channel is an unstrained, ordered cell of eight atoms, and not a random alloy. The insulator was melted and quenched between the faces by the learned potential PET-MAD, with every mass set to 25 u, under restraints that keep the channel whole, its back bonds free of anions, the anions apart and the film unpolarised. Then r²SCAN relaxed it for up to about eight steps at one k-point, with the channel's inner planes held, and lined up the two sides by the potentials at their atoms. The insulator's edges are medians over 6 cells of the glass alone, which PET-MAD quenched and r²SCAN relaxed. They are from PBE0 with 1/ε∞ of exact exchange, in one snapshot of PET-MAD's zero-point and 300 K vibrations. The channel's edges are HSE06's at r²SCAN's lattice, with the valence edge raised as spin–orbit coupling raises r²SCAN's. The code is our DFT code, but for the channel's lattice and spin–orbit shift and the glass's ε∞, which are VASP's.", "check_against_measurements": {"summary": "This method failed its check, against internal photoemission from one group on 12 channels and photoemission from seven groups on silicon. Between channels, a change in the insulator's conduction edge over the channel's valence edge was 0.68 eV off (root mean square), where 0.5 was allowed and predicting no change gives 0.70. A change of insulator was 0.69 eV off for electrons, against 0.64, and 0.87 for holes, against 0.92. Without silica, both were about twice as far off as predicting no change. Against internal photoemission, the conduction edges of insulators other than silica lay 0.5 eV too low on silicon, on average, and 0.5 eV too high on germanium. Barriers for holes were 0.7 eV too high on average, and Al₂O₃'s and HfO₂'s on silicon 0.9 to 2.3 eV too high. Nine of the alloy channels weren't compared, SiGe among them. The channel's gap, which the barrier for electrons subtracts, is unchecked, as are the density, the permittivity and the bonds.", "properties": {}}, "caveats": ["The potential feels no long-range field, and it sets where the ions near the interface end up, and so the interface's dipole. Melting eight pairs again in r²SCAN moved their mean barriers by up to 0.7 eV, and the standard errors leave that out.", "A stack has a gap if r²SCAN gives it over 0.3 eV at its one k-point. The others are averaged in, and the mean is unsound if they are the majority.", "By our own rule, a cell is partly crystallised if its cations' strongest Bragg peak is over half a perfect crystal's. Glassy ones have 0.15 to 0.4 of it, and some lie between.", "The hybrid's gaps of these glasses can miss those of real films by about 2 eV either way. Silica's is 9.9 eV against a measured 8.9 (Afanas'ev and Stesmans, 2000)."], "caution": "Some of these results are doubtful; see the notes after them.", "this_stack": {"electron_barrier_ev": 2.271, "hole_barrier_ev": 3.347, "r2scan_gap_at_one_k_point_ev": 0.66}, "mean_of_all_stacks": {"electron_barrier_ev": 2.218, "hole_barrier_ev": 3.394, "percent_with_a_gap": 80.0}, "partly_crystallised": false, "strongest_bragg_peak_of_the_cations": 0.249, "mean_atom_of_the_channel_faces": {"bonds_to_insulator_anions": 2.062, "bonds_to_insulator_cations": 0.0, "bonds_along_the_face": 0.0, "share_with_under_four_bonds": 0.0}, "largest_force_left_ev_angstrom": 0.345, "quench_ps": 14.1, "structure_from_learned_potential": {"lattice_angstrom": [[11.592, 0.0, 0.0], [0.0, 11.592, 0.0], [0.0, 0.0, 33.024]], "sites_fractional": [["Ge", 0.0089, 0.9789, 0.444], ["Ge", 0.2653, 0.2743, 0.4302], ["Ge", 0.9739, 0.4702, 0.4443], ["Ge", 0.2661, 0.7619, 0.4448], ["Ge", 0.4714, 0.9776, 0.4369], ["Ge", 0.7752, 0.2644, 0.44], ["Ge", 0.4934, 0.456, 0.4441], ["Ge", 0.773, 0.7894, 0.4494], ["Ge", 0.117, 0.3823, 0.3951], ["Sn", 0.3734, 0.1212, 0.3887], ["Ge", 0.1303, 0.8665, 0.3975], ["Sn", 0.3839, 0.6163, 0.4011], ["Ge", 0.6322, 0.3659, 0.3967], ["Sn", 0.8909, 0.1186, 0.3972], ["Ge", 0.6313, 0.8808, 0.4003], ["Sn", 0.8659, 0.6284, 0.4021], ["Ge", 0.0054, 0.2549, 0.3506], ["Ge", 0.2388, 0.9889, 0.3494], ["Ge", 0.0014, 0.7492, 0.3537], ["Ge", 0.2474, 0.4999, 0.3523], ["Ge", 0.5088, 0.2552, 0.3497], ["Ge", 0.7489, 0.9982, 0.3528], ["Ge", 0.5084, 0.7536, 0.3545], ["Ge", 0.7456, 0.4981, 0.3529], ["Ge", 0.125, 0.125, 0.3086], ["Ge", 0.375, 0.375, 0.3086], ["Ge", 0.125, 0.625, 0.3086], ["Ge", 0.375, 0.875, 0.3086], ["Ge", 0.625, 0.125, 0.3086], ["Ge", 0.875, 0.375, 0.3086], ["Ge", 0.625, 0.625, 0.3086], ["Ge", 0.875, 0.875, 0.3086], ["Ge", 0.0041, 0.9959, 0.2662], ["Ge", 0.2459, 0.2541, 0.2662], ["Ge", 0.0041, 0.4959, 0.2662], ["Ge", 0.2459, 0.7541, 0.2662], ["Ge", 0.5041, 0.9959, 0.2662], ["Ge", 0.7459, 0.2541, 0.2662], ["Ge", 0.5041, 0.4959, 0.2662], ["Ge", 0.7459, 0.7541, 0.2662], ["Ge", 0.125, 0.375, 0.2208], ["Sn", 0.375, 0.125, 0.2208], ["Ge", 0.125, 0.875, 0.2208], ["Sn", 0.375, 0.625, 0.2208], ["Ge", 0.625, 0.375, 0.2208], ["Sn", 0.875, 0.125, 0.2208], ["Ge", 0.625, 0.875, 0.2208], ["Sn", 0.875, 0.625, 0.2208], ["Ge", 0.0041, 0.2541, 0.1755], ["Ge", 0.2459, 0.9959, 0.1755], ["Ge", 0.0041, 0.7541, 0.1755], ["Ge", 0.2459, 0.4959, 0.1755], ["Ge", 0.5041, 0.2541, 0.1755], ["Ge", 0.7459, 0.9959, 0.1755], ["Ge", 0.5041, 0.7541, 0.1755], ["Ge", 0.7459, 0.4959, 0.1755], ["Ge", 0.125, 0.125, 0.1331], ["Ge", 0.375, 0.375, 0.1331], ["Ge", 0.125, 0.625, 0.1331], ["Ge", 0.375, 0.875, 0.1331], ["Ge", 0.625, 0.125, 0.1331], ["Ge", 0.875, 0.375, 0.1331], ["Ge", 0.625, 0.625, 0.1331], ["Ge", 0.875, 0.875, 0.1331], ["Ge", 0.9982, 0.996, 0.0877], ["Ge", 0.247, 0.2541, 0.0896], ["Ge", 0.0098, 0.4903, 0.0903], ["Ge", 0.2467, 0.7509, 0.0882], ["Ge", 0.4981, 0.0011, 0.0904], ["Ge", 0.7509, 0.249, 0.0896], ["Ge", 0.506, 0.4944, 0.0911], ["Ge", 0.7451, 0.7573, 0.0925], ["Ge", 0.1511, 0.3944, 0.0439], ["Sn", 0.3806, 0.1331, 0.0413], ["Ge", 0.1189, 0.8673, 0.0428], ["Sn", 0.3759, 0.6152, 0.0431], ["Ge", 0.6378, 0.383, 0.048], ["Sn", 0.8709, 0.1248, 0.0387], ["Ge", 0.6207, 0.8761, 0.0498], ["Sn", 0.8832, 0.6342, 0.0497], ["Ge", 0.0342, 0.2503, 0.0042], ["Ge", 0.2179, 0.0155, 0.0031], ["Ge", 0.0173, 0.7251, 0.9952], ["Ge", 0.2503, 0.5725, 0.9792], ["Ge", 0.5119, 0.2848, 0.0011], ["Ge", 0.7336, 0.9785, 0.9979], ["Ge", 0.5345, 0.7337, 0.0027], ["Ge", 0.7398, 0.5268, 0.0034], ["O", 0.3598, 0.901, 0.8798], ["O", 0.1041, 0.5974, 0.9907], ["O", 0.3913, 0.5925, 0.5457], ["O", 0.2632, 0.4804, 0.9339], ["O", 0.5301, 0.4482, 0.4966], ["O", 0.5485, 0.4592, 0.7651], ["O", 0.9388, 0.0222, 0.8067], ["O", 0.8175, 0.5049, 0.9554], ["O", 0.9287, 0.3716, 0.7983], ["O", 0.0715, 0.0216, 0.489], ["O", 0.7304, 0.332, 0.734], ["Ta", 0.4482, 0.9968, 0.5399], ["Ta", 0.2524, 0.2309, 0.6662], ["O", 0.3293, 0.2218, 0.6174], ["O", 0.42, 0.1165, 0.9157], ["Ta", 0.7328, 0.1236, 0.533], ["O", 0.7301, 0.0425, 0.7345], ["Ta", 0.2646, 0.2176, 0.5306], ["O", 0.7066, 0.7138, 0.8213], ["O", 0.1955, 0.8597, 0.5703], ["O", 0.9567, 0.7271, 0.9447], ["O", 0.4868, 0.5904, 0.9056], ["O", 0.2172, 0.2184, 0.4772], ["Ta", 0.181, 0.5206, 0.8811], ["O", 0.9238, 0.957, 0.6818], ["Ta", 0.8817, 0.6049, 0.9171], ["O", 0.4402, 0.3848, 0.97], ["Hf", 0.874, 0.4335, 0.738], ["Ta", 0.0166, 0.5523, 0.5475], ["O", 0.3547, 0.5873, 0.7529], ["O", 0.135, 0.1213, 0.6864], ["O", 0.5412, 0.2062, 0.6564], ["Ta", 0.2694, 0.0615, 0.9065], ["Hf", 0.9883, 0.2423, 0.5899], ["O", 0.5363, 0.2975, 0.8939], ["O", 0.8252, 0.9875, 0.5305], ["O", 0.3374, 0.1251, 0.7083], ["O", 0.8091, 0.9163, 0.8837], ["O", 0.2819, 0.3658, 0.6942], ["O", 0.6343, 0.7376, 0.7469], ["O", 0.7725, 0.848, 0.9725], ["Hf", 0.9899, 0.2462, 0.6859], ["O", 0.5469, 0.7872, 0.8764], ["O", 0.1206, 0.1878, 0.5566], ["O", 0.8835, 0.3351, 0.8799], ["O", 0.2783, 0.0494, 0.5391], ["O", 0.9579, 0.1186, 0.8787], ["O", 0.7135, 0.0346, 0.6493], ["O", 0.6627, 0.4828, 0.8624], ["O", 0.4363, 0.2994, 0.7973], ["O", 0.2446, 0.4226, 0.7793], ["Ta", 0.8073, 0.4195, 0.8389], ["O", 0.8283, 0.8676, 0.6004], ["O", 0.8983, 0.8761, 0.4537], ["O", 0.0765, 0.9562, 0.7445], ["Ta", 0.0827, 0.6899, 0.7977], ["Hf", 0.1038, 0.3398, 0.7965], ["O", 0.901, 0.3862, 0.682], ["O", 0.8956, 0.6537, 0.5559], ["O", 0.2813, 0.0012, 0.7725], ["Hf", 0.4027, 0.4722, 0.8002], ["O", 0.2545, 0.663, 0.8799], ["O", 0.1521, 0.6217, 0.5626], ["Hf", 0.6739, 0.856, 0.9217], ["O", 0.61, 0.0086, 0.5338], ["Ta", 0.2847, 0.7357, 0.5543], ["Ta", 0.8193, 0.0416, 0.8523], ["O", 0.3409, 0.7205, 0.6095], ["O", 0.8712, 0.3673, 0.4621], ["O", 0.8993, 0.1755, 0.6402], ["Ta", 0.5884, 0.1546, 0.9146], ["Hf", 0.6034, 0.083, 0.6935], ["O", 0.7278, 0.1504, 0.8814], ["O", 0.1153, 0.5536, 0.8269], ["O", 0.0295, 0.5205, 0.4916], ["O", 0.143, 0.8309, 0.8132], ["O", 0.0434, 0.5386, 0.9096], ["Ta", 0.8529, 0.8267, 0.5446], ["Ta", 0.6548, 0.9094, 0.763], ["O", 0.1094, 0.1195, 0.9933], ["Ta", 0.4861, 0.9386, 0.8451], ["O", 0.1104, 0.288, 0.6402], ["O", 0.584, 0.9926, 0.8861], ["Hf", 0.2248, 0.9772, 0.7123], ["O", 0.5428, 0.9395, 0.72], ["O", 0.1904, 0.0311, 0.8584], ["Ta", 0.783, 0.6761, 0.768], ["Hf", 0.9086, 0.006, 0.7424], ["O", 0.4609, 0.7103, 0.6857], ["Hf", 0.103, 0.9888, 0.5479], ["O", 0.2729, 0.384, 0.5394], ["O", 0.237, 0.9674, 0.9512], ["O", 0.9342, 0.1714, 0.7357], ["O", 0.6551, 0.0182, 0.9526], ["Ta", 0.6097, 0.3129, 0.7701], ["O", 0.4668, 0.0548, 0.594], ["Ta", 0.5022, 0.2162, 0.6016], ["O", 0.8631, 0.2088, 0.5519], ["O", 0.8744, 0.5587, 0.8616], ["O", 0.9938, 0.0385, 0.5933], ["Ta", 0.8665, 0.0018, 0.6332], ["O", 0.2397, 0.7411, 0.4961], ["O", 0.4948, 0.3878, 0.5891], ["O", 0.7094, 0.1929, 0.4819], ["O", 0.0632, 0.3946, 0.736], ["Hf", 0.1294, 0.0045, 0.8039], ["O", 0.8515, 0.6017, 0.7238], ["O", 0.7501, 0.7698, 0.5019], ["O", 0.1149, 0.6409, 0.7468], ["O", 0.7007, 0.2995, 0.8165], ["O", 0.2259, 0.6135, 0.6762], ["O", 0.5074, 0.8566, 0.794], ["O", 0.5191, 0.8017, 0.9535], ["O", 0.1793, 0.188, 0.7893], ["O", 0.299, 0.7078, 0.9592], ["Ta", 0.3129, 0.7439, 0.6643], ["Hf", 0.4472, 0.7322, 0.7449], ["Ta", 0.612, 0.6371, 0.8573], ["O", 0.0035, 0.8453, 0.5342], ["O", 0.1774, 0.1904, 0.9149], ["O", 0.486, 0.6168, 0.8218], ["O", 0.9271, 0.7073, 0.7971], ["O", 0.6286, 0.6197, 0.9867], ["O", 0.4168, 0.8416, 0.5414], ["O", 0.7731, 0.5179, 0.7879], ["O", 0.8108, 0.8511, 0.7564], ["O", 0.3096, 0.8172, 0.7267], ["Hf", 0.4352, 0.4273, 0.9116], ["O", 0.9933, 0.2898, 0.9533], ["Hf", 0.2115, 0.5058, 0.7237], ["O", 0.4467, 0.0441, 0.4831], ["O", 0.3656, 0.3731, 0.4507], ["Hf", 0.3687, 0.1545, 0.7717], ["O", 0.1103, 0.3489, 0.8606], ["O", 0.3336, 0.4437, 0.8601], ["Ta", 0.0207, 0.2547, 0.8989], ["O", 0.441, 0.0751, 0.8215], ["O", 0.9932, 0.4135, 0.5743], ["O", 0.6932, 0.9907, 0.8132], ["O", 0.7366, 0.6903, 0.9059], ["Hf", 0.3888, 0.7408, 0.9107], ["O", 0.2379, 0.8909, 0.6602], ["O", 0.6469, 0.199, 0.5753], ["O", 0.5388, 0.1756, 0.745], ["O", 0.4275, 0.2216, 0.5403], ["O", 0.6122, 0.2227, 0.9662], ["Ta", 0.4263, 0.4409, 0.5418], ["O", 0.3939, 0.8468, 0.4409]]}, "structure_after_r2scan": {"lattice_angstrom": [[11.592, 0.0, 0.0], [0.0, 11.592, 0.0], [0.0, 0.0, 33.024]], "sites_fractional": [["Ge", 0.0062, 0.9792, 0.4411], ["Ge", 0.2599, 0.277, 0.4265], ["Ge", 0.9686, 0.4697, 0.4424], ["Ge", 0.2694, 0.7629, 0.4423], ["Ge", 0.4635, 0.9822, 0.436], ["Ge", 0.7719, 0.2637, 0.4378], ["Ge", 0.4872, 0.453, 0.4432], ["Ge", 0.7694, 0.7949, 0.4482], ["Ge", 0.1134, 0.387, 0.3935], ["Sn", 0.3687, 0.1223, 0.3873], ["Ge", 0.1299, 0.8652, 0.3971], ["Sn", 0.3843, 0.6157, 0.4005], ["Ge", 0.629, 0.3663, 0.3965], ["Sn", 0.8915, 0.1218, 0.396], ["Ge", 0.6282, 0.8866, 0.4011], ["Sn", 0.8622, 0.6311, 0.4023], ["Ge", 0.0062, 0.2564, 0.3491], ["Ge", 0.2366, 0.9872, 0.3483], ["Ge", 0.0007, 0.7483, 0.353], ["Ge", 0.2481, 0.5011, 0.3511], ["Ge", 0.5078, 0.2544, 0.349], ["Ge", 0.7487, 0.9987, 0.3522], ["Ge", 0.5089, 0.7552, 0.3544], ["Ge", 0.7444, 0.4983, 0.3524], ["Ge", 0.125, 0.125, 0.3086], ["Ge", 0.375, 0.375, 0.3086], ["Ge", 0.125, 0.625, 0.3086], ["Ge", 0.375, 0.875, 0.3086], ["Ge", 0.625, 0.125, 0.3086], ["Ge", 0.875, 0.375, 0.3086], ["Ge", 0.625, 0.625, 0.3086], ["Ge", 0.875, 0.875, 0.3086], ["Ge", 0.0041, 0.9959, 0.2662], ["Ge", 0.2459, 0.2541, 0.2662], ["Ge", 0.0041, 0.4959, 0.2662], ["Ge", 0.2459, 0.7541, 0.2662], ["Ge", 0.5041, 0.9959, 0.2662], ["Ge", 0.7459, 0.2541, 0.2662], ["Ge", 0.5041, 0.4959, 0.2662], ["Ge", 0.7459, 0.7541, 0.2662], ["Ge", 0.125, 0.375, 0.2208], ["Sn", 0.375, 0.125, 0.2208], ["Ge", 0.125, 0.875, 0.2208], ["Sn", 0.375, 0.625, 0.2208], ["Ge", 0.625, 0.375, 0.2208], ["Sn", 0.875, 0.125, 0.2208], ["Ge", 0.625, 0.875, 0.2208], ["Sn", 0.875, 0.625, 0.2208], ["Ge", 0.0041, 0.2541, 0.1755], ["Ge", 0.2459, 0.9959, 0.1755], ["Ge", 0.0041, 0.7541, 0.1755], ["Ge", 0.2459, 0.4959, 0.1755], ["Ge", 0.5041, 0.2541, 0.1755], ["Ge", 0.7459, 0.9959, 0.1755], ["Ge", 0.5041, 0.7541, 0.1755], ["Ge", 0.7459, 0.4959, 0.1755], ["Ge", 0.125, 0.125, 0.1331], ["Ge", 0.375, 0.375, 0.1331], ["Ge", 0.125, 0.625, 0.1331], ["Ge", 0.375, 0.875, 0.1331], ["Ge", 0.625, 0.125, 0.1331], ["Ge", 0.875, 0.375, 0.1331], ["Ge", 0.625, 0.625, 0.1331], ["Ge", 0.875, 0.875, 0.1331], ["Ge", 0.9979, 0.9964, 0.088], ["Ge", 0.246, 0.2546, 0.0895], ["Ge", 0.0117, 0.4887, 0.0901], ["Ge", 0.2462, 0.7517, 0.0889], ["Ge", 0.498, 0.0017, 0.0905], ["Ge", 0.7498, 0.2499, 0.0902], ["Ge", 0.5054, 0.4958, 0.0913], ["Ge", 0.7457, 0.7577, 0.0925], ["Ge", 0.1546, 0.3964, 0.043], ["Sn", 0.3824, 0.1359, 0.0405], ["Ge", 0.1215, 0.8705, 0.0432], ["Sn", 0.3805, 0.6227, 0.0434], ["Ge", 0.6389, 0.3858, 0.0487], ["Sn", 0.8725, 0.1285, 0.039], ["Ge", 0.6243, 0.881, 0.0501], ["Sn", 0.8851, 0.634, 0.0498], ["Ge", 0.0389, 0.248, 0.006], ["Ge", 0.2215, 0.0165, 0.0032], ["Ge", 0.0189, 0.7276, 0.9966], ["Ge", 0.2568, 0.58, 0.9806], ["Ge", 0.5139, 0.2896, 0.002], ["Ge", 0.7384, 0.9813, 0.9993], ["Ge", 0.5381, 0.7403, 0.0033], ["Ge", 0.7397, 0.5316, 0.0044], ["O", 0.3697, 0.908, 0.8796], ["O", 0.1097, 0.6041, 0.991], ["O", 0.3782, 0.5866, 0.5448], ["O", 0.2688, 0.4864, 0.9351], ["O", 0.5223, 0.4507, 0.4959], ["O", 0.5562, 0.459, 0.7651], ["O", 0.9339, 0.0274, 0.8063], ["O", 0.8185, 0.5094, 0.9561], ["O", 0.932, 0.3581, 0.8007], ["O", 0.0681, 0.021, 0.4867], ["O", 0.7322, 0.3247, 0.7334], ["Ta", 0.4364, 0.9966, 0.5366], ["Ta", 0.2352, 0.2388, 0.6665], ["O", 0.329, 0.2292, 0.6218], ["O", 0.4247, 0.1214, 0.9182], ["Ta", 0.7212, 0.125, 0.5307], ["O", 0.7275, 0.042, 0.735], ["Ta", 0.2525, 0.2213, 0.5248], ["O", 0.7102, 0.7087, 0.8193], ["O", 0.1868, 0.8588, 0.5657], ["O", 0.9577, 0.7306, 0.9462], ["O", 0.4926, 0.5965, 0.9068], ["O", 0.2033, 0.2164, 0.4718], ["Ta", 0.1883, 0.5265, 0.8829], ["O", 0.9212, 0.9972, 0.6783], ["Ta", 0.8842, 0.6083, 0.918], ["O", 0.447, 0.392, 0.9706], ["Hf", 0.8825, 0.4221, 0.7386], ["Ta", 0.0111, 0.5509, 0.5453], ["O", 0.367, 0.5952, 0.7518], ["O", 0.1262, 0.1229, 0.6892], ["O", 0.5451, 0.2012, 0.6541], ["Ta", 0.2765, 0.0627, 0.9067], ["Hf", 0.9754, 0.2429, 0.5837], ["O", 0.5415, 0.302, 0.896], ["O", 0.803, 0.9852, 0.5432], ["O", 0.3269, 0.139, 0.7096], ["O", 0.8145, 0.9221, 0.8847], ["O", 0.249, 0.3785, 0.6925], ["O", 0.6367, 0.736, 0.7453], ["O", 0.776, 0.8515, 0.9733], ["Hf", 0.9681, 0.2049, 0.6786], ["O", 0.5555, 0.7925, 0.8759], ["O", 0.1092, 0.1905, 0.5507], ["O", 0.8882, 0.3368, 0.8819], ["O", 0.2701, 0.0551, 0.5389], ["O", 0.9622, 0.12, 0.8785], ["O", 0.7024, 0.0203, 0.6483], ["O", 0.6674, 0.4841, 0.8634], ["O", 0.4437, 0.3022, 0.7991], ["O", 0.2584, 0.4241, 0.7769], ["Ta", 0.8114, 0.4178, 0.8399], ["O", 0.8366, 0.8491, 0.6045], ["O", 0.8839, 0.8939, 0.4532], ["O", 0.0746, 0.9568, 0.7452], ["Ta", 0.0855, 0.6974, 0.8019], ["Hf", 0.11, 0.3618, 0.8005], ["O", 0.93, 0.3649, 0.6859], ["O", 0.8883, 0.6508, 0.5543], ["O", 0.2755, 0.0102, 0.7736], ["Hf", 0.4114, 0.4772, 0.7994], ["O", 0.2592, 0.6703, 0.879], ["O", 0.1445, 0.6231, 0.561], ["Hf", 0.6781, 0.862, 0.9226], ["O", 0.5945, 0.0129, 0.5261], ["Ta", 0.2774, 0.7329, 0.5508], ["Ta", 0.8221, 0.0473, 0.8532], ["O", 0.3305, 0.7255, 0.6074], ["O", 0.8672, 0.3662, 0.4606], ["O", 0.8663, 0.1785, 0.6294], ["Ta", 0.5923, 0.1584, 0.9164], ["Hf", 0.601, 0.0801, 0.6935], ["O", 0.7312, 0.1551, 0.8819], ["O", 0.1241, 0.5513, 0.8269], ["O", 0.0246, 0.5194, 0.4898], ["O", 0.126, 0.8431, 0.8197], ["O", 0.0496, 0.5507, 0.9098], ["Ta", 0.8451, 0.8187, 0.5459], ["Ta", 0.657, 0.9066, 0.7631], ["O", 0.1101, 0.116, 0.9935], ["Ta", 0.4969, 0.9448, 0.8438], ["O", 0.093, 0.264, 0.6357], ["O", 0.5873, 0.9985, 0.8877], ["Hf", 0.223, 0.9835, 0.7131], ["O", 0.5426, 0.9357, 0.7199], ["O", 0.1984, 0.0395, 0.8579], ["Ta", 0.7853, 0.6686, 0.7657], ["Hf", 0.9082, 0.0071, 0.7429], ["O", 0.4584, 0.7202, 0.6813], ["Hf", 0.0965, 0.9908, 0.5453], ["O", 0.2559, 0.3855, 0.5362], ["O", 0.2421, 0.9682, 0.951], ["O", 0.9321, 0.1714, 0.7365], ["O", 0.6622, 0.0236, 0.9538], ["Ta", 0.6122, 0.3098, 0.77], ["O", 0.4584, 0.0606, 0.5897], ["Ta", 0.4945, 0.2197, 0.6009], ["O", 0.8581, 0.2094, 0.5428], ["O", 0.8791, 0.5579, 0.8625], ["O", 0.9903, 0.0406, 0.5917], ["Ta", 0.8531, 0.9996, 0.6271], ["O", 0.2352, 0.737, 0.4932], ["O", 0.4855, 0.3892, 0.5885], ["O", 0.7019, 0.1879, 0.4781], ["O", 0.0608, 0.4504, 0.7476], ["Hf", 0.1263, 0.014, 0.8054], ["O", 0.8431, 0.5873, 0.7214], ["O", 0.746, 0.7745, 0.5011], ["O", 0.1436, 0.6746, 0.7525], ["O", 0.7033, 0.2993, 0.8167], ["O", 0.2188, 0.6303, 0.6773], ["O", 0.5087, 0.8574, 0.7931], ["O", 0.5235, 0.8075, 0.9537], ["O", 0.1805, 0.2037, 0.7919], ["O", 0.3046, 0.7131, 0.9585], ["Ta", 0.3084, 0.7551, 0.6618], ["Hf", 0.4518, 0.743, 0.7401], ["Ta", 0.6184, 0.6394, 0.8581], ["O", 0.9891, 0.8503, 0.5313], ["O", 0.1816, 0.19, 0.9159], ["O", 0.4893, 0.6165, 0.8248], ["O", 0.9308, 0.701, 0.7925], ["O", 0.629, 0.6238, 0.9875], ["O", 0.4098, 0.8403, 0.539], ["O", 0.7842, 0.5137, 0.7887], ["O", 0.8124, 0.8496, 0.7554], ["O", 0.3133, 0.8299, 0.7254], ["Hf", 0.4412, 0.4334, 0.9121], ["O", 0.9976, 0.2882, 0.9546], ["Hf", 0.2118, 0.525, 0.7261], ["O", 0.4214, 0.0524, 0.4809], ["O", 0.362, 0.3666, 0.4515], ["Hf", 0.362, 0.1651, 0.7732], ["O", 0.1154, 0.3567, 0.8645], ["O", 0.3385, 0.4476, 0.8608], ["Ta", 0.0259, 0.2557, 0.9005], ["O", 0.4402, 0.0781, 0.8216], ["O", 0.9852, 0.4144, 0.5731], ["O", 0.6859, 0.9858, 0.815], ["O", 0.7415, 0.6951, 0.9058], ["Hf", 0.3946, 0.7473, 0.9103], ["O", 0.2357, 0.9033, 0.6594], ["O", 0.6385, 0.2013, 0.5721], ["O", 0.5343, 0.1762, 0.7445], ["O", 0.4141, 0.2355, 0.5388], ["O", 0.6154, 0.2252, 0.9681], ["Ta", 0.4149, 0.434, 0.54], ["O", 0.3991, 0.8455, 0.4433]]}, "definitions": "The barrier for holes is the channel's valence edge less the insulator's, and that for electrons is the insulator's conduction edge less the channel's. By our own rule, the glass's valence edge passes over one filled level for every 20 anions, which in oxides usually puts it 0.2 to 0.7 eV under the highest, and with nitrogen can put it further. Its conduction edge passes over up to as many empty levels that are spread over fewer than ten atoms.", "notes_on_the_results": {"caveats": ["The channel has next to no gap in this calculation, and any that the real one has would lower the barrier for electrons."]}, "run_times": ["r²SCAN and HSE06 on the channel's crystal in our DFT code (8 atoms): 55 s on 16 vCPUs (Intel Xeon).", "melt, quench and vibrations of the glass with PET-MAD, 6 runs (99 atoms): 2,014 to 2,420 s each on 4 vCPUs (AMD EPYC).", "r²SCAN relaxation of the glass in our DFT code, 6 runs (99 atoms): 110 to 450 s each on 16 vCPUs (AMD EPYC, Intel Xeon).", "levels of the glass in our DFT code, once with HSE06 and twice with dielectric-dependent PBE0, 6 runs (99 atoms): 310 to 580 s each on 16 vCPUs (AMD EPYC, Intel Xeon).", "melt and quench of the insulator on the channel with PET-MAD, 10 runs (236 atoms): 723 to 1,510 s each on 16 vCPUs (AMD EPYC).", "r²SCAN relaxation of the stack in our DFT code, 10 runs (236 atoms): 329 to 1,243 s each on 16 vCPUs (Intel Xeon)."]}